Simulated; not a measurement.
{"formula": "Ga2SbAs", "space_group": "I-42d", "property": "quasiparticle band gap", "method": {"name": "G₀W₀ from r²SCAN, without phonons or spin–orbit coupling, but for the values that name the coupling", "program": "dft", "known_error": "In our tests on 16 semiconductors with heavy atoms, none an oxide, G₀W₀ from r²SCAN missed the measured band gap by 0.2 eV on average without spin–orbit coupling, and by 0.13 with it."}, "notes": ["For the gap with spin–orbit coupling, each band edge is moved as the coupling moves it in r²SCAN.", "The DFT code gives the quasiparticle levels, and our own scripts extrapolate them in plane waves and k-points and interpolate them onto a denser mesh of k-points."], "structure": {"cell": {"a": 5.88, "c": 11.717}, "sites": [["Ga", "8d", 0.2749, 0.25, 0.125], ["Sb", "4a", 0, 0, 0], ["As", "4b", 0, 0, 0.5]], "relaxed_in": "r²SCAN+rVV10", "starting_structure": "a calculated one from the Alexandria database"}, "values": {"band_gap_eV": 1.08, "gap_type": "direct", "valence_top_at": "Γ", "conduction_bottom_at": "Γ", "least_direct_gap_eV": 1.08, "numerical_error_eV": 0.07, "quasiparticle_weight_at_valence_top": 0.77, "quasiparticle_weight_at_conduction_bottom": 0.77, "gap_between_the_same_states_in_r²SCAN_eV": 0.7, "gap_between_the_same_states_with_bare_exchange_eV": 5.6, "band_gap_with_spin_orbit_eV": 0.93, "least_direct_gap_with_spin_orbit_eV": 0.93}, "measured": ["Measured on GaAs0.5Sb0.5 (alloy, F-43m): band gap 0.81 eV."], "ground_state": {"method": "r²SCAN+rVV10", "program": "dft", "energy_above_hull_meV_per_atom": 17, "band_gap_eV": 0.7, "band_gap_with_spin_orbit_eV": 0.55, "magnetic_order": "none"}, "notes_on_the_results": {"notes": ["G₀W₀ starts from r²SCAN without rVV10, whose gap on this structure is 0.70 eV.", "On 75 k-points, with the screening and the empty bands cut off at 100 eV, G₀W₀'s gap is an unconverged 1.23 eV. Extrapolating the mesh, from 32 and 75 points, changes that by +0.05 eV. Extrapolating the basis, by runs with harder PAW files and cutoffs of up to 260 eV on a coarser mesh, and by a remainder that is fitted to higher cutoffs in small cells, changes it by −0.19 eV. The numerical error is about ±0.07 eV, mostly from the basis."]}, "run_times": {"this_property": ["G₀W₀@r²SCAN quasiparticle energies with their ground state, 4 runs (8 atoms): from 15 s (4 k-points, 516 bands, 100 eV screening cutoff) to 45 s (32 k-points, 516 bands, 100 eV screening cutoff) on 4 vCPUs (AMD EPYC), summing to 2.0 min.", "G₀W₀@r²SCAN quasiparticle energies with their ground state, 2 runs (8 atoms): 39 s (4 k-points, 2,006 bands, 260 eV screening cutoff) and 1.7 min (75 k-points, 516 bands, 100 eV screening cutoff) on 16 vCPUs.", "r²SCAN+rVV10 single point with band energies (8 atoms, 147 k-points, bands at 11 k-points): 6 s on 4 vCPUs (AMD EPYC 9R45).", "r²SCAN single point, 2 runs (8 atoms): 12 s (200 k-points) and 13 s (75 k-points) on 4 vCPUs.", "r²SCAN single point with band energies, 2 runs (8 atoms, 147 k-points): 14 s (bands at 70 k-points) and 15 s (bands at 3 k-points) on 4 vCPUs (Intel Xeon).", "r²SCAN+SOC single point with band energies (8 atoms, 75 k-points, with a search for the band edges over many further k-points): 32 s on 4 vCPUs (AMD EPYC).", "Together these used 51 vCPU-minutes."]}}